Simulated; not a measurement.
{"step": "cyclo[C(CH2CH3)CH2CH2CH2CH]* → cyclo[C(CH2CH3)CH2CH2CHCH]* + H*", "face": "IrAl(110)", "about": "Part of a network of reactions for the thermal atomic layer deposition of IrAl on itself. The slab was cut from the crystal at rev-vdW-DF2's lattice (a = 3.006 Å), and is 6.5 Å thick, with its lowest 50% of atoms held and Al and Ir outermost. In rev-vdW-DF2 it had the lowest surface energy, by only 1 to 3%, of 8 endings of 5 low-index faces that aren't polar, each in its smallest cell, at chemical potentials midway between those of the film's equilibria with its two neighbouring solids. In rev-vdW-DF2's tests of this slab with Cl, CO and an adatom, a finer k-mesh than the energies' moved an energy of adsorption by up to 0.04 eV (2.2%), a wider cell (where the site was the same) by 0.02 eV (1.0%), and more held layers by 0.08 eV (4.1%), where the percentages are of those energies' mean size.", "method": "Plane-wave PAW DFT in our DFT code. rev-vdW-DF2 made the structures and vibrations, from starts that learned potentials proposed, and r²SCAN+rVV10, optB88-vdW and RPBE are single points on those structures. optB88-vdW is close kin to rev-vdW-DF2, so their agreement shows little, and RPBE has no dispersion, so it binds large fragments too weakly. A star marks what is adsorbed. Each fragment is alone in its cell on a clean face, where a film that grows is crowded and rough. Energies are electronic, with no zero-point energy unless they say so. The slab is Al32Ir32, with its lowest 32 atoms held, in a cell of 1.02 nm² by 25 Å, with a dipole correction. Its k-mesh is 2×2 shifted for structures and 3×3 for energies, which are extrapolated from a Gaussian smearing of 0.2 eV. Each energy had a search for lower electronic states. rev-vdW-DF2's also tested for a magnet, and the other methods have spin only where it found one. Wavenumbers are with the slab held still, so by the reduced mass the stretch of a bond to one of its atoms is too low, by up to about half where that atom is much the lighter. Reactants and products are each at their lowest found, and apart, from runs that aren't among those timed here. Free molecules and solids were relaxed in rev-vdW-DF2 too, in cells and meshes of their own, and each method has one cutoff for them and the slab. Atoms count as bonded within 1.22 times the sum of their covalent radii plus 0.1 Å, and hollows of different stacking aren't told apart.", "search": "The learned potential PET-MAD began 18 scans and 40 guesses with the bonds half made, and refined the lowest, which it also tried at 24 other places. Another learned potential climbed from 32 copies of the lowest tops. DFT tried 4 of the lowest paths, and a lower one may exist. Moves between sites and conformers are taken to be faster than the step. One calculator jumped between all these structures, which is the likely cause of any warning on its trajectory's energy.", "known_errors": ["Against 15 barriers of small molecules on Ru, Rh, Ir and NiAl, derived from measurements (three are those of functionals that match molecular beams, one of them RPBE), the mean absolute error was 0.41 eV (46% of the mean size) in rev-vdW-DF2, 0.50 (55%) in r²SCAN+rVV10, 0.35 (39%) in optB88-vdW and 0.16 (18%) in RPBE. On average rev-vdW-DF2 put the 7 from the gas 0.56 eV (77%) too low, the 5 splittings on the surface 0.29 eV (31%) too low and the 3 recombinations 0.28 eV (22%) too high. In rev-vdW-DF2, 29 differences between them of over 0.2 eV (0.87 on average) were 58% off, and 86% had the right sign. So rev-vdW-DF2 missed our pass mark (0.2 eV and 25%, with differences under 50% off and 85% right in sign). RPBE met it. Trends between faces are barely tested. No measured case had a halogen, a precursor or a large ligand, or was on Mo or a silicide.", "A random 162 steps were searched again on PET-MAD alone, about three times as hard and from another seed. In rev-vdW-DF2 its top was over 0.1 eV lower (about 14% of a typical barrier) in 24, and that much higher in 11. Only 10 of the lower ones were converged saddles that lead to the products, and those were at most 0.5 eV lower.", "As a test of the program alone, VASP made r²SCAN+rVV10 single points on the same structures for 1099 steps of smaller fragments without spin. Its barriers differed from our DFT code's by a mean 0.004 eV (0.6% of their mean size), and by at most 0.03."], "outcome": "The top is a saddle that was converged on DFT's forces, with a negative curvature along its mode. DFT relaxations from its two sides gave the structures before and after it. Those could stop at 0.05 eV/Å, so either may be a shelf and no true minimum.", "top_above_the_reactants_eV": {"rev-vdW-DF2": 0.74, "r²SCAN+rVV10": 0.71, "optB88-vdW": 0.83, "RPBE": 0.77, "range": "0.12 eV, 16% of their mean size (0.12 eV without RPBE)"}, "top_above_the_free_molecule_eV": {"rev-vdW-DF2": -0.5, "r²SCAN+rVV10": -0.76, "optB88-vdW": -0.35, "RPBE": 0.97, "range": "1.73 eV, 268% of their mean size (0.41 eV without RPBE)", "signs": "differ, but only by RPBE's"}, "reaction_energy_eV": {"rev-vdW-DF2": -0.22, "r²SCAN+rVV10": -0.25, "optB88-vdW": -0.14, "RPBE": -0.05, "range": "0.20 eV, 121% of their mean size (0.11 eV without RPBE)", "signs": "agree"}, "rates": {"about": "By transition-state theory, at kT/h over the highest in free energy of the top and the two sides, with no tunnelling, diffusion or count of equivalent paths. Where two fragments meet, a constant is per site, and is to be multiplied by both coverages. The adsorbate's atoms vibrate harmonically on a rigid slab, with imaginary modes and those under 50 cm⁻¹ raised to that, which understates the entropy of what is loosely bound.", "°C": [200, 300, 400], "forward": {"rev-vdW-DF2_zero_point_change_to_the_top_eV": -0.12, "rev-vdW-DF2_prefactor_over_the_top_at_300_°C_per_s": "9.7e+12", "log10_rate_constant_per_s": {"rev-vdW-DF2": [6.4, 7.6, 8.5], "r²SCAN+rVV10": [6.6, 7.8, 8.6], "optB88-vdW": [5.3, 6.7, 7.7], "RPBE": [6.0, 7.3, 8.2], "range": [1.3, 1.1, 0.9], "range_without_RPBE": [1.3, 1.1, 0.9]}}, "backward": {"rev-vdW-DF2_zero_point_change_to_the_top_eV": 0.01, "rev-vdW-DF2_prefactor_over_the_top_at_300_°C_per_s": "6.4e+12", "log10_rate_constant_per_s": {"rev-vdW-DF2": [2.5, 4.3, 5.6], "r²SCAN+rVV10": [2.4, 4.3, 5.5], "optB88-vdW": [2.3, 4.2, 5.5], "RPBE": [3.9, 5.5, 6.6], "range": [1.6, 1.3, 1.1], "range_without_RPBE": [0.2, 0.1, 0.1]}}, "from_the_gas": {"about": "Of an ideal gas that is trapped at every collision, and then either leaves or takes this step, on 15 sites a nm².", "collisions_per_site_and_s_at_10_Pa": [8200.0, 7500.0, 6900.0], "log10_chance_per_collision": {"rev-vdW-DF2": [-0.1, -0.4, -0.9], "r²SCAN+rVV10": [0.0, 0.0, 0.0], "optB88-vdW": [-0.9, -1.5, -2.0], "RPBE": [-14.9, -13.1, -11.8], "range": [14.9, 13.1, 11.8], "range_without_RPBE": [0.9, 1.5, 2.0]}}}, "in_rev-vdW-DF2": {"apart": {"cyclo[C(CH2CH3)CH2CH2CH2CH]*": "C to 1 Ir (×2)", "cyclo[C(CH2CH3)CH2CH2CHCH]*": "C to 1 Ir (×3)", "H*": "H to 1 Ir"}, "along_the_path": {"before": {"eV_against_the_top_on_the_structures_mesh": -0.49, "parting_C11–H13_Å": 1.11, "bonded": "C to 1 Ir (×2)"}, "top": {"eV_against_the_top_on_the_structures_mesh": 0.0, "parting_C11–H13_Å": 1.51, "bonded": "C to 1 Ir (×3); H to 1 Ir"}, "after": {"eV_against_the_top_on_the_structures_mesh": -0.65, "parting_C11–H13_Å": 2.66, "bonded": "C to 1 Ir (×3); H to 2 Ir"}}, "at_the_top": {"bonds_to_the_slab_Å": {"C8–Ir(s)": [2.27], "C9–Ir(s)": [2.22], "C11–Ir(s)": [2.37], "H13–Ir(s)": [1.64]}, "own_bonds_Å": {"C1–C5": 1.53, "C5–C8": 1.52, "C8–C9": 1.44, "C9–C11": 1.51, "C11–C14": 1.55, "C8–C17": 1.54, "C14–C17": 1.54}, "bader_charge_e": -0.19, "bader_charges_e": {"C1": 0.02, "C5": 0.06, "C8": -0.09, "C9": -0.17, "C11": -0.08, "C14": 0.04, "C17": 0.01}, "work_function_eV": {"clean": 5.22, "with_it": 4.1}, "d_band_centre_of_the_bonded_atoms_when_clean_eV": -1.69, "largest_move_of_a_slab_atom_Å": 0.25, "wavenumbers_cm-1": "730i 47 69 80 105 161 182 210 239 314 341 358 407 508 559 611 683 758 777 822 877 894 922 948 972 996 1023 1032 1073 1100 1140 1173 1185 1219 1244 1260 1289 1295 1349 1358 1418 1427 1439 1450 1457 2073 2846 2922 2929 2939 2959 2964 2966 2974 3004 3009 3039", "structure_Å": "C1 0.00 0.00 4.40; H2 -0.40 1.02 4.47; H3 0.93 -0.05 4.99; H4 -0.73 -0.68 4.87; C5 0.22 -0.40 2.93; H6 0.57 -1.44 2.88; H7 -0.74 -0.39 2.40; C8 1.22 0.51 2.23; C9 0.87 1.88 1.93; H10 -0.12 2.28 2.21; C11 2.04 2.80 2.18; H12 1.76 3.79 2.58; H13 3.30 3.07 1.39; C14 2.93 1.98 3.15; H15 2.57 2.20 4.17; H16 4.00 2.23 3.12; C17 2.64 0.51 2.81; H18 3.40 0.08 2.13; H19 2.70 -0.13 3.71; Ir(s) 0.92 0.79 0.00; Ir(s) 2.60 3.21 -0.08"}}, "notes": ["In RPBE the reactant lies above the free molecule at this structure, so that method's rates here mean little.", "No barrier was sought between the gas and its adsorbed state."], "run_times": ["a search for a fragment's poses with the learned potential PET-MAD (83 atoms): 481 s on 16 vCPUs (Intel Xeon).", "a search for a step's saddles with the learned potential PET-MAD (83 atoms): 940 s on 16 vCPUs (AMD EPYC).", "rev-vdW-DF2 search for a saddle and its ends in our DFT code, with the learned potential PET-MAD choosing the steps, 2 runs (83 atoms): 307 to 707 s each on 16 vCPUs (AMD EPYC).", "rev-vdW-DF2 relaxation of a slab in our DFT code (64 atoms): 18 s on 16 vCPUs (AMD EPYC).", "rev-vdW-DF2 single point on a slab in our DFT code, with a search for lower electronic states, 3 runs (64 to 83 atoms): 13 to 203 s each on 16 vCPUs (AMD EPYC).", "r²SCAN+rVV10 single point on a slab in our DFT code, with a search for lower electronic states, 2 runs (64 to 83 atoms): 79 to 261 s each on 16 vCPUs (AMD EPYC).", "optB88-vdW single point on a slab in our DFT code, with a search for lower electronic states, 2 runs (64 to 83 atoms): 30 to 35 s each on 16 vCPUs (AMD EPYC).", "RPBE single point on a slab in our DFT code, with a search for lower electronic states, 2 runs (64 to 83 atoms): 19 to 30 s each on 16 vCPUs (AMD EPYC, Intel Xeon).", "searches for saddles and their ends with a learned potential, and not DFT (83 atoms): 12 s on one shared H100.", "rev-vdW-DF2 force constants of an adsorbate by finite differences in our DFT code, 4 runs (83 atoms): 370 to 877 s each on 16 vCPUs (AMD EPYC, Intel Xeon)."]}